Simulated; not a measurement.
{"formula": "Mg3Sb2", "space_group": "P-3m1", "property": "relaxed structure and ground state", "method": {"name": "revPBE+D3", "program": "dft", "in_general": "The crystal is relaxed with density functional theory in a plane-wave PAW code, using revPBE+D3, with spin. That is revPBE, a GGA functional, with the D3(BJ) correction for dispersion forces. DFT starts from a learned potential's guess (PET-MAD or PET-OMat) where that lies near the starting structure, and from the starting structure too where the guess goes far. A few collinear magnetic orders are tried wherever a moment survives, and the relaxation keeps the starting symmetry unless such an order lowers it. All this is at 0 K, for perfectly ordered crystals, without zero-point energy, spin–orbit coupling or a Hubbard U."}, "structure": {"cell": {"a": 4.487, "c": 7.08}, "sites": [["Mg", "1a", 0, 0, 0], ["Mg", "2d", "1/3", "2/3", 0.3687], ["Sb", "2d", "1/3", "2/3", 0.7781]], "relaxed_in": "revPBE+D3", "starting_structure": "a measured one from the Crystallography Open Database", "before_relaxation": {"space_group": "P-3m1", "cell": {"a": 4.573, "c": 7.229}, "sites": [["Mg", "1a", 0, 0, 0], ["Mg", "2d", "1/3", "2/3", 0.37], ["Sb", "2d", "1/3", "2/3", 0.765]]}}, "values": {"volume_Å3_per_atom": 24.69, "density_g_per_cm3": 4.26, "formation_energy_eV_per_atom": -0.363, "band_gap_eV": 0.21, "least_direct_gap_eV": 1.33, "magnetic_order": "none"}, "measured": ["Measured at an unlisted temperature: a = 4.573 Å and c = 7.229 Å (Zeitschrift für Physikalische Chemie, Abteilung B: Chemie der Elementarprozesse, Aufbau der Materie 21, 138, 1933; COD 1539534). Cells that old were often given in kX units, and so may be 0.2% too short. The relaxed volume is 5.7% smaller. In the measured cell, the relaxed fractional coordinates put every atom within 0.10 Å of its measured place."], "notes_on_the_results": {"notes": ["Relaxed Mg₃Sb₂: space group P-3m1, 5 atoms in the primitive cell, 24.69 Å³ per atom, 4.26 g/cm³", "Neighbours: Mg1 has 6 Sb at 3.03 Å [octahedron, angles 84 to 96°]. Mg2 has 4 Sb (3 at 2.79 and 1 at 2.90 Å) and 3 Mg at 3.19 Å. Sb has 7 Mg (3 at 2.79, 1 at 2.90 and 3 at 3.03 Å).", "Formation energy: −0.363 eV per atom, from hcp Mg (space group P6_3/mmc) and rhombohedral Sb (space group R-3m).", "Magnetism: no moments survive from a start with parallel spins.", "Band gap (revPBE+D3): 0.21 eV, indirect, from Γ to K. The least direct gap is 1.33 eV, at Γ."]}, "run_times": {"this_calculation": ["revPBE+D3 single point, 4 runs (5 atoms): from 2 s (144 k-points, spin-polarised, light settings) to 5 s (100 k-points, spin-polarised) on 4 vCPUs, summing to 13 s.", "revPBE+D3 relaxation (5 atoms, 196 k-points, 6 steps): 13 s on 4 vCPUs (Intel Xeon).", "revPBE+D3 single point with band energies, 3 runs (5 atoms, 240 k-points): from 2 s (bands at 33 k-points) to 5 s (bands at 140 k-points) on 4 vCPUs, summing to 10 s.", "s-dftd3, D3 dispersion energies at several volumes (5 atoms): 1 s on 4 vCPUs (Intel Xeon).", "Together these used 2.5 vCPU-minutes."]}}